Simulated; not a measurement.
{"formula": "Ca6Pd5", "space_group": "Immm", "property": "optical response and colour of a metal", "method": {"name": "r²SCAN", "program": "dft", "known_error": "In our tests on 21 metals, its reflectance near 633 nm missed the measured one by 4 percentage points in the median, but by 19 to 28 in copper, TiN and AuAl₂, and in an earlier test by 38 in VN."}, "notes": ["The spectrum is that of independent particles, without local fields or spin–orbit coupling. The free electrons' damping isn't calculated, but taken as 0.1 eV. The transitions between bands are smeared by 0.1 eV, and their lifetimes, which would smooth peaks and dips, are left out.", "A reflectance is a flat surface's at normal incidence, and the colour is that of its mirror reflection in daylight. They and ε are means over polarisations. The film is free-standing and has that mean ε, and the sunlight is AM1.5G. The sphere is far smaller than the wavelength, and a value for a range is a mean over photon energy.", "The lowest plasmon is taken as the first energy at which ε₁ rises through zero with an ε₂ under 2, or under 5 if that zero is sharp. The strongest peak of energy loss can lie far higher. Over 8 eV ε₁ often grazes zero, so the plasmon can be many eV wide, and another zero could have counted. Its energy hasn't been tested against measurement."], "structure": {"cell": {"a": 4.956, "b": 7.033, "c": 14.875}, "sites": [["Ca", "4g", 0, 0.2486, 0], ["Ca", "8l", 0, 0.2505, 0.3322], ["Pd", "2b", 0, 0.5, 0.5], ["Pd", "4i", 0, 0, 0.1654], ["Pd", "4j", 0.5, 0, 0.3305]], "relaxed_in": "r²SCAN", "starting_structure": "a calculated one from the Alexandria database"}, "values": {"unscreened_plasma_energy_of_free_electrons_eV": 3.47, "least_unscreened_plasma_energy_over_polarisations_eV": 3.35, "polarisation_of_plasmon_and_onset": "none, as they are those of the mean ε", "lowest_plasmon_eV": 9.49, "interband_onset_eV": null, "reflectance_percent": {"450 nm": 47, "550 nm": 64, "633 nm": 70, "650 nm": 71}, "permittivity_at_633_nm": {"ε1": -10, "ε2": 8.5}, "interband_ε2": {"0.5 eV": 63, "0.75 eV": 68, "1 eV": 36, "1.25 eV": 31, "1.5 eV": 19, "2 eV": 8.0, "3 eV": 4.5, "5 eV": 3.8}, "plasmonic_quality_−ε1/ε2_at_633_nm": 1.2, "colour_CIELAB": {"L*": 84, "a*": -1, "b*": 15, "C*": 15}, "sunlight_absorbed_by_an_opaque_piece_percent": 33, "daylight_through_a_10_nm_film_percent": 47, "width_of_hyperbolic_range_eV": 0.0, "absorption_of_a_small_sphere_in_water_um2_per_um3": {"400 to 700 nm": 41, "700 to 1350 nm": 4.6}, "mean_interband_ε2_from_800_to_2500_nm": 43}, "ground_state": {"method": "r²SCAN", "program": "dft", "energy_above_hull_meV_per_atom": 28, "magnetic_order": "none"}, "notes_on_the_results": {"notes": ["The free electrons' plasma energy is 3.47 eV (3.5 along a, 3.6 along b and 3.4 along c). The mean ε₁ first rises through zero at 4.24 eV, but with an ε₂ of 3.3 that is too damped to count as a plasmon. With such a loss a zero counts only if its width is under a fifth of its energy, and this one's width is 3.59 eV. The lowest zero that is sharp, or has little loss, is the plasmon at 9.49 eV.", "Up to 8 eV, the mean ε₂ of the transitions between bands has a local peak of 5.5 at 6.0 eV. It is already over 1 at 0.3 eV, the lowest energy that is looked at, so no onset is given. A clear window, in which it stays under 1 just above the plasmon, is looked for only where the plasmon lies under 5 eV.", "At 633 nm, depending on the polarisation, it reflects 69% along a, 74% along b and 68% along c, a contrast of 6 points.", "Between 0.5 and 5 eV, a small sphere of it in water absorbs with its most prominent peak at 4.00 eV, where its cross-section for each volume is 70 μm² per μm³ and ε is −0.86 + 3.7i for the polarisation that absorbs most. The sphere's plasmon needs ε₁ near −3.5 and a small ε₂.", "From 4.18 eV to 4.42 eV, ε₁ is negative for one polarisation and positive for another, and that is the widest of several such stretches. But to count as hyperbolic it has to be larger in size than ε₂ in both, and no such range is 0.05 eV wide. Within that stretch it comes nearest at 4.23 eV, where ε is 0.14 + 3.3i along a, −0.01 + 3.7i along b and −0.16 + 3.0i along c."]}, "run_times": {"this_property": ["r²SCAN single point with independent-particle optics (11 atoms, 240 k-points, 120-point k-mesh for the optics, 205 bands, k·p interpolation between the k-points): 2.8 min on 4 vCPUs (AMD EPYC)."]}}